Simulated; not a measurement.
{"formula": "BaMg2S3", "space_group": "Immm", "property": "band gap under pressure", "method": {"name": "r²SCAN, from cells of slightly less and more volume with the shape and atoms relaxed, at 0 K", "program": "dft", "known_error": "In our tests of r²SCAN on nine mostly stiff crystals without moments, the gap's dE/d ln V was on average 1.0 eV from the measured one and its dE/dP 7 meV per GPa, though a soft crystal's error per GPa can be many times that."}, "notes": ["The remaining notes are on the crystal's structure and ground state.", "The gap in r²SCAN is typically 20 to 30% too narrow, by our tests."], "values": {"gap_slope_with_pressure_meV_per_GPa": -38.1, "gap_slope_with_log_volume_eV": 2.21, "least_direct_gap_slope_with_log_volume_eV": 1.89, "hydrostatic_bulk_modulus_GPa": 58.0}, "structure": {"cell": {"a": 4.102, "b": 5.214, "c": 12.988}, "sites": [["Ba", "2a", 0, 0, 0], ["Mg", "4i", 0, 0, 0.3098], ["S", "2c", 0.5, 0.5, 0], ["S", "4j", 0.5, 0, 0.1996]], "relaxed_in": "r²SCAN", "starting_structure": "a calculated one from the Alexandria database"}, "ground_state": {"method": "r²SCAN", "program": "dft", "energy_above_hull_meV_per_atom": 23, "band_gap_eV": 2.4, "magnetic_order": "none"}, "notes_on_the_results": {"notes": ["With 2% less and more volume (steps of 0.02 in ln V), and the shape and atoms relaxed, the pressure changes by +1.21 and −1.11 GPa, which is a bulk modulus of 58.0 GPa. Each 1% of volume changes a by 0.42%, b by 0.31% and c by 0.26%.", "The r²SCAN gap changes by −46 meV when squeezed and by +43 meV when stretched, so dE/d ln V is 2.21 eV and dE/dP is −38.1 meV per GPa.", "The least direct gap changes by −39 meV when squeezed and by +37 meV when stretched, so its dE/d ln V is 1.89 eV and its dE/dP is −32.6 meV per GPa."]}, "run_times": {"this_property": ["r²SCAN relaxation in a fixed cell, 6 runs (6 atoms, 320 k-points): from 5 s (1 step) to 9 s (3 steps) on 16 vCPUs (AMD EPYC), summing to 42 s.", "r²SCAN single point with band energies, 3 runs (6 atoms, 72 k-points, bands at 43 k-points): 8 to 9 s each on 4 vCPUs (AMD EPYC), summing to 25 s.", "Together these used 13 vCPU-minutes."]}}